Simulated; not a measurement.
{"property": "hyperfine couplings of a paramagnetic defect, as ESR and ENDOR would see them", "host": "4H-SiC", "formula": "SiC", "defect": "P on a site of Si next to an interstitial O", "symbol": "P_Si–O_i", "charge": 0, "spin_S": "1/2", "lies_on": "the hexagonal site of Si", "method": "Every coupling is calculated by DFT, and not measured, in the plane-wave PAW program VASP 6.6.1 (a patched build), with the tensors as in Szász, Hornos, Marsman and Gali (Phys. Rev. B 88, 075202). Each is under its method's name: the screened hybrid HSE06; DD-PBE0, an unscreened hybrid with a share of 1/ε∞ = 0.151 of exact exchange (with ε∞ from r²SCAN in our DFT code); the meta-GGA r²SCAN; or the GGA PBEsol. With less exact exchange a trapped carrier tends to spread further. The cell has 160 sites, on r²SCAN's lattice from our DFT code, with the Γ point alone, a cutoff of 400 eV and the PAW files C, O, P_GW and Si_GW. The starting structure and the spin came from an earlier search over sites, shapes and spins, in r²SCAN and HSE06 in our DFT code. HSE06 relaxed it at that spin, aiming at forces under 0.05 eV/Å. Each method was then made self-consistent at that one structure and spin, from HSE06's orbitals. To show the one k-point's error, which is probably smaller in the hybrids, PBEsol was also run on a 2×2×2 Monkhorst–Pack mesh. The contact term includes VASP's perturbative term for the core's polarisation at C and O, which VASP finds with a GGA's potential in every method. It leaves out the frozen core's polarisation at P and Si. The calculation is scalar-relativistic, with no spin–orbit coupling, and so has no g shift and no orbital term. It has no vibrations either. Nuclear spins, moments and abundances are from EasySpin's table, after Stone (IAEA INDC(NDS)-0658 and 0650).", "lab_check": "For nuclei other than transition-metal guests' own, the method passed its check against 73 measured couplings of 45 centres: HSE06's median error in a coupling's size was 7%, with 65 within 30%. DD-PBE0's was 7%, r²SCAN's 10% and PBEsol's 19%. HSE06's median error in 16 measured quadrupole couplings' sizes was 8%, and 58 of 71 centres had the point group of their source's model. Signs weren't checked, and many of the measured values were read from abstracts or from others' tables. Another 8 measured centres have no finished calculation.", "known_error": "In tests in HSE06 on a few centres, the largest coupling of the atom with the most spin changed by up to 7% in a cell twice as large (5 centres, in SiC, AlN, Si₃N₄ and HfO₂), by up to 3% with a higher cutoff and finer grids (9 centres), and by under 1% when relaxed further (10). In the first two of those tests, weaker couplings changed by up to 11% and 6%. All of those were at the Γ point. For five more centres in smaller cells of InGaZnO₄, In₂O₃ and ZnO, three of them at a mean-value point, the higher cutoff and finer grids changed none by over 4%. In narrower gaps the spin reaches further, and the errors are larger: for Se⁺ in Si, in PBEsol, 512 sites on a mesh changed the nearest Si's coupling by about 20%, and a weaker one by over a factor of two. Each PAW file was tested on a few small radicals or free ions, against all-electron X2C in PySCF in the same functional, with the coupling's operator by our own code. Each isotope below has VASP's error in a for the worst test with s-like spin, and for the worst with pure p or d spin, whose a comes from polarisation alone, where there was such a test. Those errors are percentages of the all-electron HSE06 value, and a positive one lies on the side away from zero. With p or d spin, much of r²SCAN's and PBEsol's difference from HSE06 in a is this error in the core's treatment, so b and the atoms' spins compare the functionals more fairly. The field gradients weren't tested in that way. Quadrupole couplings of B, Zn, Ga, Ge and In may be somewhat off. Searching 61 defects again, with three times the random moves, found a lower state at 7 of their 183 stable charges (4%).", "definitions": "Couplings are for H = S·A·I, with the state's whole spin S, and include the sign of the isotope's magnetic moment. The isotropic part a is the contact term. The axial part b is half of the dipolar principal value of largest size, so an axial tensor has a + 2b along its axis and a − b across it. At g = 2, 28.0 MHz splits a line by 1 mT. Vzz is the electric field gradient's principal value of largest size, and η is |Vxx − Vyy|/|Vzz|. In the methods other than HSE06, b and Vzz are from the principal values whose axes lie nearest to HSE06's. An atom's spin is the net spin, in electrons, of all the space that is nearer to it than to any other atom, so a vacancy's is shared among its neighbours. The parts by angular momentum are those within its PAW sphere, which misses much of a diffuse orbital and can take in some of a neighbour's. Places are in Å from the defect's middle. They and the axes are in the Cartesian frame of the primitive cell below. A small v is a vacancy.", "notes": ["In the search this charge was never the lowest, at any Fermi level in the gap, so it would be seen only out of equilibrium, as after light or irradiation."], "structure_in_HSE06": {"in_words": "One P lies 0.55 Å from a 4-fold site of Si, with 1 O at 1.59 Å and 3 C at 1.81 to 1.83 Å. One O lies between the sites, with 1 C at 1.41 Å and 1 P at 1.59 Å. Those two atoms are 1.59 Å apart.", "atoms_as_element_x_y_z_spin": ["P -0.19 -0.11 -0.76 0.30", "O 0.19 0.11 0.76 0.02", "C -0.27 -0.15 2.06 0.01", "C -0.24 -1.91 -0.91 0.06", "C -1.78 0.75 -0.91 0.06", "C 1.38 0.80 -1.03 0.07", "Si 1.33 0.77 2.44 0.00"]}, "spin_on_all_atoms_by_element": {"HSE06": {"C": 0.34, "O": 0.02, "P": 0.3, "Si": 0.34}, "DD-PBE0": {"C": 0.34, "O": 0.02, "P": 0.29, "Si": 0.35}, "r²SCAN": {"C": 0.35, "O": 0.02, "P": 0.3, "Si": 0.34}, "PBEsol": {"C": 0.35, "O": 0.02, "P": 0.26, "Si": 0.38}, "PBEsol on the mesh": {"C": 0.36, "O": 0.02, "P": 0.26, "Si": 0.36}}, "isotopes": {"³¹P": {"I": "1/2", "γ/2π_MHz/T": 17.251, "natural_abundance_percent": 100.0, "tests_on_radicals": {"with s-like spin": {"all_electron_a_in_HSE06_MHz": 1159, "VASP's_error_percent": {"HSE06": 2, "r²SCAN": -4, "PBEsol": 3}}, "with pure p spin": {"all_electron_a_in_HSE06_MHz": 131, "VASP's_error_percent": {"HSE06": 14, "r²SCAN": -21, "PBEsol": 31}}, "VASP's_error_in_b_in_HSE06_percent": -1}}, "¹⁷O": {"I": "5/2", "γ/2π_MHz/T": -5.774, "Q_barn": -0.0256, "natural_abundance_percent": 0.038, "tests_on_radicals": {"with s-like spin": {"all_electron_a_in_HSE06_MHz": -275, "VASP's_error_percent": {"HSE06": 3, "r²SCAN": 15, "PBEsol": 6}}, "with pure p spin": {"all_electron_a_in_HSE06_MHz": -58.8, "VASP's_error_percent": {"HSE06": 5, "r²SCAN": 69, "PBEsol": 19}}, "VASP's_error_in_b_in_HSE06_percent": 2}}, "¹³C": {"I": "1/2", "γ/2π_MHz/T": 10.708, "natural_abundance_percent": 1.07, "tests_on_radicals": {"with s-like spin": {"all_electron_a_in_HSE06_MHz": 288, "VASP's_error_percent": {"HSE06": 1, "r²SCAN": 9, "PBEsol": 5}}, "with pure p spin": {"all_electron_a_in_HSE06_MHz": 83.2, "VASP's_error_percent": {"HSE06": 5, "r²SCAN": 40, "PBEsol": 19}}, "VASP's_error_in_b_in_HSE06_percent": 3}}, "²⁹Si": {"I": "1/2", "γ/2π_MHz/T": -8.465, "natural_abundance_percent": 4.6832, "tests_on_radicals": {"with s-like spin": {"all_electron_a_in_HSE06_MHz": -416, "VASP's_error_percent": {"HSE06": 1, "r²SCAN": -5, "PBEsol": 2}}, "with pure p spin": {"all_electron_a_in_HSE06_MHz": -145, "VASP's_error_percent": {"HSE06": 3, "r²SCAN": -15, "PBEsol": 8}}, "VASP's_error_in_b_in_HSE06_percent": -1}}}, "about_the_shells": "No symmetry was imposed on the runs. The approximate point group has those of the crystal's operations that keep the nearby atoms within 0.07 Å (0.2 Å in a flexible network, if its bonds match), and the main spins and their couplings within 15%, in HSE06 or on a mesh if one was run. Spins and tensors are averaged over it, since the supercell and its k-point often have less symmetry than the defect. Where they split like nuclei by more than that, the group found is too low. A shell is the nuclei of one element that lie about as far from the defect's middle and whose principal values match within about 5% of the largest, by symmetry or by chance. Its values are their mean, and its place, neighbours and axis are those of one of them. Only the defect's own atoms, those with the most spin and the most strongly coupled are given, and none that lies nearly as close to the defect's image in the next cell. The values are for one frozen structure, whose spin can be gathered on fewer atoms than ESR finds. A real centre that hops or tunnels between like distortions shows their average, and one on another of the host's sites may differ.", "approximate_point_group": "Cs", "shells": [{"nucleus": "³¹P", "count": 1, "role": "the defect's own and the one with the most spin in HSE06", "place_Å": "-0.19 -0.11 -0.76", "neighbours": "1 O at 1.59 Å and 3 C at 1.81 to 1.83 Å", "spin_on_each_atom": {"HSE06": 0.304, "DD-PBE0": 0.292, "r²SCAN": 0.303, "PBEsol": 0.256, "PBEsol on the mesh": 0.257}, "spin_in_its_sphere_in_HSE06": {"s": 0.023, "p": 0.111, "d": 0.057}, "isotropic_a_MHz": {"HSE06": 472, "DD-PBE0": 457, "r²SCAN": 495, "PBEsol": 449, "PBEsol on the mesh": 413}, "axial_b_MHz": {"HSE06": 90.7, "DD-PBE0": 86.5, "r²SCAN": 92.2, "PBEsol": 74.4, "PBEsol on the mesh": 74.9}, "principal_values_in_HSE06_MHz": [654, 383, 380], "axis_of_b_in_HSE06": "0.06 0.03 1.00"}, {"nucleus": "¹⁷O", "count": 1, "role": "the defect's own", "place_Å": "0.19 0.11 0.76", "from_the_nearest_atom_with_the_most_spin_Å": 1.59, "neighbours": "1 C at 1.41 Å and 1 P at 1.59 Å", "spin_on_each_atom": {"HSE06": 0.017, "DD-PBE0": 0.017, "r²SCAN": 0.016, "PBEsol": 0.016, "PBEsol on the mesh": 0.017}, "spin_in_its_sphere_in_HSE06": {"s": 0.007, "p": 0.005}, "isotropic_a_MHz": {"HSE06": -67.4, "DD-PBE0": -66.5, "r²SCAN": -64.9, "PBEsol": -63.6, "PBEsol on the mesh": -65.0}, "core's_part_of_a_in_HSE06_MHz": -0.57, "axial_b_MHz": {"HSE06": -1.49, "DD-PBE0": -1.41, "r²SCAN": -1.39, "PBEsol": -1.22, "PBEsol on the mesh": -1.29}, "principal_values_in_HSE06_MHz": [-70.4, -66.0, -65.9], "axis_of_b_in_HSE06": "0.46 0.27 0.84", "quadrupole_coupling_eQVzz/h_MHz": {"HSE06": -9.73, "DD-PBE0": -9.64, "r²SCAN": -9.66, "PBEsol": -9.26, "PBEsol on the mesh": -9.27}, "η_in_HSE06": 0.43}, {"nucleus": "¹³C", "count": 1, "place_Å": "1.38 0.80 -1.03", "from_the_nearest_atom_with_the_most_spin_Å": 1.83, "neighbours": "1 P at 1.83 Å and 3 Si at 1.84 to 1.90 Å", "spin_on_each_atom": {"HSE06": 0.072, "DD-PBE0": 0.07, "r²SCAN": 0.071, "PBEsol": 0.064, "PBEsol on the mesh": 0.065}, "spin_in_its_sphere_in_HSE06": {"s": 0.01, "p": 0.029}, "isotropic_a_MHz": {"HSE06": 65.8, "DD-PBE0": 61.9, "r²SCAN": 69.1, "PBEsol": 51.4, "PBEsol on the mesh": 63.5}, "core's_part_of_a_in_HSE06_MHz": -4.62, "axial_b_MHz": {"HSE06": 5.94, "DD-PBE0": 5.74, "r²SCAN": 5.96, "PBEsol": 5.07, "PBEsol on the mesh": 5.05}, "principal_values_in_HSE06_MHz": [77.7, 59.9, 59.9], "axis_of_b_in_HSE06": "0.86 0.50 0.07"}, {"nucleus": "¹³C", "count": 2, "place_Å": "-0.24 -1.91 -0.91", "from_the_nearest_atom_with_the_most_spin_Å": 1.81, "neighbours": "1 P at 1.81 Å and 3 Si at 1.90 Å", "spin_on_each_atom": {"HSE06": 0.055, "DD-PBE0": 0.054, "r²SCAN": 0.054, "PBEsol": 0.051, "PBEsol on the mesh": 0.051}, "spin_in_its_sphere_in_HSE06": {"s": 0.007, "p": 0.014}, "isotropic_a_MHz": {"HSE06": 56.7, "DD-PBE0": 55.3, "r²SCAN": 60.7, "PBEsol": 50.7, "PBEsol on the mesh": 40.2}, "core's_part_of_a_in_HSE06_MHz": -1.43, "axial_b_MHz": {"HSE06": 3.33, "DD-PBE0": 3.24, "r²SCAN": 3.35, "PBEsol": 2.97, "PBEsol on the mesh": 3.24}, "principal_values_in_HSE06_MHz": [63.3, 53.7, 53.0], "axis_of_b_in_HSE06": "0.07 0.93 -0.36"}, {"nucleus": "²⁹Si", "count": 2, "place_Å": "-1.77 0.75 -2.80", "from_the_nearest_atom_with_the_most_spin_Å": 2.71, "neighbours": "4 C at 1.88 to 1.90 Å", "spin_on_each_atom": {"HSE06": 0.045, "DD-PBE0": 0.044, "r²SCAN": 0.042, "PBEsol": 0.041, "PBEsol on the mesh": 0.04}, "spin_in_its_sphere_in_HSE06": {"s": 0.004, "p": 0.001, "d": 0.01}, "isotropic_a_MHz": {"PBEsol": -32.9, "PBEsol on the mesh": -24.9}, "axial_b_MHz": {"HSE06": -0.8, "DD-PBE0": -0.84, "r²SCAN": -0.68, "PBEsol": -0.94, "PBEsol on the mesh": -0.91}, "principal_values_in_HSE06_MHz": [-31.8, -29.4, -29.3], "axis_of_b_in_HSE06": "0.90 -0.44 -0.04"}, {"nucleus": "¹³C", "count": 2, "place_Å": "-0.23 -3.69 -3.38", "from_the_nearest_atom_with_the_most_spin_Å": 4.43, "neighbours": "4 Si at 1.88 to 1.89 Å", "spin_on_each_atom": {"HSE06": 0.01, "DD-PBE0": 0.01, "r²SCAN": 0.011, "PBEsol": 0.011, "PBEsol on the mesh": 0.012}, "spin_in_its_sphere_in_HSE06": {"s": 0.003, "p": 0.004}, "isotropic_a_MHz": {"HSE06": 18.5, "DD-PBE0": 19.1, "PBEsol": 20.7, "PBEsol on the mesh": 17.4}, "core's_part_of_a_in_HSE06_MHz": -0.43, "axial_b_MHz": {"HSE06": 0.91, "DD-PBE0": 0.9, "r²SCAN": 0.92, "PBEsol": 0.86, "PBEsol on the mesh": 1.04}, "principal_values_in_HSE06_MHz": [20.3, 17.6, 17.5], "axis_of_b_in_HSE06": "0.03 0.77 0.64"}, {"nucleus": "¹³C", "count": 2, "place_Å": "2.83 -1.90 -0.84", "from_the_nearest_atom_with_the_most_spin_Å": 3.52, "neighbours": "4 Si at 1.88 to 1.90 Å", "spin_on_each_atom": {"HSE06": 0.004, "DD-PBE0": 0.005, "r²SCAN": 0.005, "PBEsol": 0.006, "PBEsol on the mesh": 0.006}, "spin_in_its_sphere_in_HSE06": {"s": 0.003}, "isotropic_a_MHz": {"HSE06": 19.6, "DD-PBE0": 20.9, "r²SCAN": 19.7, "PBEsol": 25.0, "PBEsol on the mesh": 25.9}, "core's_part_of_a_in_HSE06_MHz": 0.46, "axial_b_MHz": {"HSE06": 0.28, "DD-PBE0": 0.27, "r²SCAN": 0.27, "PBEsol": 0.24, "PBEsol on the mesh": 0.33}, "principal_values_in_HSE06_MHz": [20.1, 19.4, 19.2], "axis_of_b_in_HSE06": "0.88 -0.45 -0.13"}, {"nucleus": "²⁹Si", "count": 1, "place_Å": "1.34 0.77 -2.87", "from_the_nearest_atom_with_the_most_spin_Å": 2.75, "neighbours": "4 C at 1.84 to 1.88 Å", "spin_on_each_atom": {"HSE06": 0.027, "DD-PBE0": 0.026, "r²SCAN": 0.024, "PBEsol": 0.025, "PBEsol on the mesh": 0.026}, "spin_in_its_sphere_in_HSE06": {"s": 0.002, "d": 0.005}, "isotropic_a_MHz": {"PBEsol": -16.3, "PBEsol on the mesh": -21.8}, "axial_b_MHz": {"HSE06": -0.56, "DD-PBE0": -0.59, "r²SCAN": -0.3, "PBEsol": -0.7, "PBEsol on the mesh": -0.69}, "principal_values_in_HSE06_MHz": [-19.5, -18.0, -17.7], "axis_of_b_in_HSE06": "0.75 0.43 -0.50"}], "agreement_between_methods": {"about": "Each is against HSE06. The overlap is 1 − Σ|s − s′|/Σ(|s| + |s′|) over all atoms, and is 1 where their spins are the same. The counts and the mean are over the shells above that have a principal value of 5 MHz or more in HSE06, and the mean is of the changes' sizes, in the principal value whose axis lies nearest to that of HSE06's largest.", "DD-PBE0": {"overlap_of_the_atoms'_spins": 0.98, "shells_with_the_same_sign_of_a": "8 of 8", "same_strongest_shell": true, "mean_change_in_the_largest_principal_value_percent": 3}, "r²SCAN": {"overlap_of_the_atoms'_spins": 0.99, "shells_with_the_same_sign_of_a": "8 of 8", "same_strongest_shell": true, "mean_change_in_the_largest_principal_value_percent": 3}, "PBEsol": {"overlap_of_the_atoms'_spins": 0.92, "shells_with_the_same_sign_of_a": "8 of 8", "same_strongest_shell": true, "mean_change_in_the_largest_principal_value_percent": 13}}, "host_crystal": {"space_group": "P6_3mc", "primitive_cell_Å": ["3.0779 0.0000 0.0000", "-1.5390 2.6655 0.0000", "0.0000 0.0000 10.0772"], "supercell_matrix": [[0, 4, 0], [2, -1, -1], [-5, -2, 0]], "nearest_image_Å": 12.3}, "run_times": ["a rough start in PBEsol or PBEsol+U, an HSE06 relaxation, and the couplings in HSE06 and then in the three other methods, and in PBEsol on a mesh, in VASP (161 atoms): 4,758 s on 16 vCPUs (AMD EPYC)."]}